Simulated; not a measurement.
{"series": "O in place of N, in a stack of amorphous ZrO₂ between TiN(001) electrodes with 5.2 more O per nm², by its depth", "what_changes": "its depth", "about": "These values are gathered from the members' own records, and the series may have further members that aren't given here. A pair of members is compared in the methods that have both. The methods disagree on it if two put it in opposite orders, each by more than any stated margin, and it's otherwise too close to tell if one is within that margin. Signs are counted likewise. A percentage is null where the mean size is within the margin. Agreement between methods doesn't show that they're right.", "quantities": [{"quantity": "the formation energy at the electrode's Fermi level, with atoms from their elements, in eV", "methods_and_checks": ["Plane-wave PAW DFT, with waves that fade out about a cutoff of 510 eV and end at 561, a shifted 2×2×1 k-mesh and 0.2 eV of Gaussian smearing, extrapolated to none. The meta-GGA r²SCAN relaxed all the atoms, and so did the screened hybrid HSE06 for a defect that was put over 3.5 Å into the oxide. The other values, with the meta-GGA LAK's and the GGA PBEsol's, are single points on r²SCAN's structures. Each functional's last run had a search for lower electronic states, and a free spin unless a note says otherwise. A hybrid gives the oxide the widest gap of these, and is the least suited to the metal. Against 10 measured barriers for electrons, in stacks with stoichiometric interfaces, HSE06 was 1.34 eV off on average (42% of their size), mostly too low. That failed our check, as it did no better between like cases than predicting no change. Against 8 measured barriers for electrons, in stacks with oxidised interfaces, HSE06 was 0.80 eV off on average (25% of their size), mostly too low. That failed our check, as it did no better between like cases than predicting no change. A defect's shift of the barrier had the measured sign in 9 of 9 cases in HSE06, as a median over sites, though 7 of those medians were under 0.1 eV. No formation energy or size of a shift was checked. The members also differ in their sites' own bonding. The cell is neutral, so any charge on the defect comes from the electrodes, whose Fermi level sets it. Every value is for this cell's 8.6 × 10¹³ defects per cm², with no correction to a lone defect. Inside the oxide that density favours smaller charges, lowers a positive defect's levels and raises a negative one's. No value has vibrations or temperature."], "members": [{"member": "4.3 Å inside the electrode from interface 1, where N75 had six Ti", "HSE06": -1.44, "LAK": -1.57, "r²SCAN": -1.55, "PBEsol": -1.44}, {"member": "in the electrode's outer plane at interface 1, where N108 had five Ti", "HSE06": -2.54, "LAK": -2.69, "r²SCAN": -2.62, "PBEsol": -2.54}], "agreement": {"margin": 0.05, "all methods": {"on_each_member's_sign": {"agree": 2, "disagree": 0}, "on_each_pair's_order": {"agree": 1, "disagree": 0}}, "LAK against HSE06": {"on_each_member's_sign": {"agree": 2, "disagree": 0}, "on_each_pair's_order": {"agree": 1, "disagree": 0}, "mean_difference": -0.14, "mean_absolute_difference_as_percent_of_the_mean_size": 7.0, "mean_absolute_difference_in_changes_between_members_as_percent_of_their_mean_size": 1.8}, "r²SCAN against HSE06": {"on_each_member's_sign": {"agree": 2, "disagree": 0}, "on_each_pair's_order": {"agree": 1, "disagree": 0}, "mean_difference": -0.095, "mean_absolute_difference_as_percent_of_the_mean_size": 4.8, "mean_absolute_difference_in_changes_between_members_as_percent_of_their_mean_size": 2.7}, "PBEsol against HSE06": {"on_each_member's_sign": {"agree": 2, "disagree": 0}, "on_each_pair's_order": {"agree": 1, "disagree": 0}, "mean_difference": 0.0, "mean_absolute_difference_as_percent_of_the_mean_size": 0.0, "mean_absolute_difference_in_changes_between_members_as_percent_of_their_mean_size": 0.0}}}, {"quantity": "the shift of the electron barrier at the nearer interface, in eV", "methods_and_checks": ["Plane-wave PAW DFT, with waves that fade out about a cutoff of 510 eV and end at 561, a shifted 2×2×1 k-mesh and 0.2 eV of Gaussian smearing, extrapolated to none. The meta-GGA r²SCAN relaxed all the atoms, and so did the screened hybrid HSE06 for a defect that was put over 3.5 Å into the oxide. The other values, with the meta-GGA LAK's and the GGA PBEsol's, are single points on r²SCAN's structures. Each functional's last run had a search for lower electronic states, and a free spin unless a note says otherwise. A hybrid gives the oxide the widest gap of these, and is the least suited to the metal. Against 10 measured barriers for electrons, in stacks with stoichiometric interfaces, HSE06 was 1.34 eV off on average (42% of their size), mostly too low. That failed our check, as it did no better between like cases than predicting no change. Against 8 measured barriers for electrons, in stacks with oxidised interfaces, HSE06 was 0.80 eV off on average (25% of their size), mostly too low. That failed our check, as it did no better between like cases than predicting no change. A defect's shift of the barrier had the measured sign in 9 of 9 cases in HSE06, as a median over sites, though 7 of those medians were under 0.1 eV. No formation energy or size of a shift was checked. The members also differ in their sites' own bonding. The cell is neutral, so any charge on the defect comes from the electrodes, whose Fermi level sets it. Every value is for this cell's 8.6 × 10¹³ defects per cm², with no correction to a lone defect. Inside the oxide that density favours smaller charges, lowers a positive defect's levels and raises a negative one's. No value has vibrations or temperature."], "members": [{"member": "4.3 Å inside the electrode from interface 1, where N75 had six Ti", "HSE06": 0.0, "LAK": -0.01, "r²SCAN": -0.01, "PBEsol": -0.01}, {"member": "in the electrode's outer plane at interface 1, where N108 had five Ti", "HSE06": -0.02, "LAK": -0.03, "r²SCAN": -0.03, "PBEsol": -0.03}], "agreement": {"margin": 0.02, "all methods": {"on_each_member's_sign": {"agree": 0, "disagree": 0, "too_close_to_tell": 2}, "on_each_pair's_order": {"agree": 0, "disagree": 0, "too_close_to_tell": 1}}, "LAK against HSE06": {"on_each_member's_sign": {"agree": 0, "disagree": 0, "too_close_to_tell": 2}, "on_each_pair's_order": {"agree": 0, "disagree": 0, "too_close_to_tell": 1}, "mean_difference": -0.01, "mean_absolute_difference_as_percent_of_the_mean_size": null, "mean_absolute_difference_in_changes_between_members_as_percent_of_their_mean_size": null}, "r²SCAN against HSE06": {"on_each_member's_sign": {"agree": 0, "disagree": 0, "too_close_to_tell": 2}, "on_each_pair's_order": {"agree": 0, "disagree": 0, "too_close_to_tell": 1}, "mean_difference": -0.01, "mean_absolute_difference_as_percent_of_the_mean_size": null, "mean_absolute_difference_in_changes_between_members_as_percent_of_their_mean_size": null}, "PBEsol against HSE06": {"on_each_member's_sign": {"agree": 0, "disagree": 0, "too_close_to_tell": 2}, "on_each_pair's_order": {"agree": 0, "disagree": 0, "too_close_to_tell": 1}, "mean_difference": -0.01, "mean_absolute_difference_as_percent_of_the_mean_size": null, "mean_absolute_difference_in_changes_between_members_as_percent_of_their_mean_size": null}}}]}